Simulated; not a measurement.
{"formula": "In2Te3", "space_group": "Imm2", "property": "the band gap in LAK, TASK, mTASK or HLE17, semilocal stand-ins for a hybrid", "method": {"name": "a meta-GGA made for gaps, starting from the crystal as relaxed in r²SCAN+rVV10", "program": "VASP 6.6.1", "settings": {"functional": "HLE17"}, "run_in": "HLE17", "in_general": "Each meta-GGA is self-consistent on the ground state's structure and magnetic order, without spin–orbit coupling. In our tests against measured gaps, mean errors for s–p semiconductors and wide-gap insulators were: TASK +0.1 and −0.5 eV, mTASK +0.4 and +0.5, LAK −0.2 and −2.4, HLE17 −0.3 and −1.7, and r²SCAN −0.6 and −2.5. All were low for oxides with empty d shells, and TASK averaged −0.7 in oxides and fluorides. VASP gives the levels, and our own scripts find the band edges. Any check in GPAW calls Libxc through a wrapper of our own for LAK and HLE17, and makes some of its PAW files afresh.", "caveats": ["HLE17's authors scaled its exchange and correlation empirically, partly to match semiconductors' measured band gaps, and this crystal may have been among those used.", "The real crystal is zinc blende with a third of its In sites empty, at random or in a large superstructure. This is a small ordered model of it, in Imm2."]}, "structure": {"cell": {"a": 4.377, "b": 13.18, "c": 6.246}, "sites": [["In", "4d", 0, 0.16, 0], ["Te", "2a", 0, 0, 0.2784], ["Te", "4d", 0, 0.3502, 0.2086]], "relaxed_in": "r²SCAN+rVV10", "starting_structure": "a calculated one from the Materials Project"}, "values": {"band_gap_in_HLE17_in_eV": 0.5, "excess_of_the_least_direct_gap_over_the_band_gap_in_HLE17_in_eV": 0.05}, "notes_on_the_results": {"notes": ["Band gap in HLE17, by VASP, on the structure that r²SCAN+rVV10 gave: 0.50 eV, indirect, from the zone-boundary point k = (0, 1, 0) to Γ. The least direct gap is 0.55 eV, at Γ. Here k is in the reciprocal axes of the conventional cell.", "Band gap in r²SCAN+rVV10 itself, by our DFT code in the ground state: 0.56 eV, indirect, from the zone-boundary point k = (0, 1, 0) to Γ."]}, "run_times": {"this_calculation": ["VASP, HLE17 ground state and band-edge search (5 atoms, 120 k-points): 2.9 min on 16 vCPUs (Intel Xeon)."]}}